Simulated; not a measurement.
{"formula": "MgZn2Ga6", "space_group": "C2/c", "property": "orbital make-up of the electronic states", "method": {"name": "r²SCAN, with Löwdin's projections of the states", "program": "our DFT code", "known_error": "In our tests on 61 crystals, our DFT code and VASP agreed within 0.05 eV on a centre and 1 point on a share nine times in ten, but another choice of orbitals often changes a share by 10 to 60% of itself, and typically moves a centre by 0.1 eV, or by 0.3 for an early metal's d and 0.7 for a metal's p."}, "notes": ["Our DFT code projects the states on free atoms' orbitals, made orthogonal by Löwdin's method, and our own script averages over energy, so counts and shares are approximate.", "A shell's centre is the mean energy of the middle 80% of its filled states, over all its element's atoms, and its marks are the means around their 10% and 90% points. Its count includes its share of the bonds, so a formally empty shell has one too.", "In our tests against measurement (in arXiv:1505.05245 and arXiv:2007.11150), r²SCAN put the d states of Zn and Cd 1.6 to 3.2 eV too high.", "Energies are from the Fermi level, and states are counted down to −17 eV. A shell may have gaps between its marks, so its centre is a mean and needn't be a level. Weight in a distant band can pull a mark far out, and the centre too.", "Densities of states are of both spins, and are converged to about 5%, except beside narrow peaks and in dips. Those at the Fermi level are averaged over about 0.1 eV, so beside a steep edge they take in its tail.", "The rest of the states lies in shells that aren't named, such as most elements' outer s, or in no orbital, as between the atoms. Most metals' empty p shells aren't projected on, so their neighbours' counts and shares take in part of that weight."], "structure": {"cell": {"a": 11.269, "b": 12.065, "c": 5.422, "beta": 118.4}, "sites": [["Mg", "4e", 0, 0.144, 0.25], ["Zn", "8f", 0.2168, 0.4457, 0.355], ["Ga", "8f", 0.0195, 0.3899, 0.5282], ["Ga", "8f", 0.1249, 0.0988, 0.8725], ["Ga", "8f", 0.2324, 0.2664, 0.7238]], "relaxed_in": "r²SCAN", "starting_structure": "a calculated one from the Alexandria database"}, "values": {"filled_shells": {"Zn 3d": {"electrons_per_atom": 9.9, "centre_eV": -7.74, "lower_mark_eV": -8.1, "upper_mark_eV": -7.3}, "Ga 4s": {"electrons_per_atom": 1.2, "centre_eV": -6.25, "lower_mark_eV": -10.0, "upper_mark_eV": -1.7}, "Ga 4p": {"electrons_per_atom": 2.4, "centre_eV": -3.71, "lower_mark_eV": -8.6, "upper_mark_eV": -0.7}}, "states_at_the_fermi_level_per_eV_per_atom": 0.27, "mean_states_per_eV_per_atom_in_ranges_from_the_fermi_level": {"−1.5 to 0 eV": 0.35, "−0.3 to 0 eV": 0.3, "0 to 0.3 eV": 0.28, "0 to 1.5 eV": 0.32}, "shares_at_the_fermi_level_percent": {"Ga 4p": 72, "Ga 4s": 13, "Zn 3d": 1, "the rest": 14}, "states_at_the_fermi_level_per_eV_per_atom_of_its_element": {"Zn 3d": 0.011, "Ga 4s": 0.054, "Ga 4p": 0.29}}, "ground_state": {"method": "r²SCAN", "program": "our DFT code", "energy_above_hull_meV_per_atom": 89, "magnetic_order": "none"}, "notes_on_the_results": {"notes": ["Within 1.5 eV of the Fermi level the density of states, per eV and atom and averaged over about 0.1 eV, is highest (0.38) at the upper end of that range. Within 1.5 eV of the Fermi level it is lowest (0.27) at +0.05 eV."]}, "run_times": {"this_property": ["Our DFT code, r²SCAN single point with density of states (18 atoms, 200 k-points, 1,134-point k-mesh for the density of states): 63 s on 16 vCPUs (AMD EPYC)."]}}